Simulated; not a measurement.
{"formula": "Ta4MoS10", "space_group": "Cm", "property": "plasma frequency and Fermi velocity", "method": {"name": "r²SCAN+rVV10", "program": "The DFT code and BoltzTraP2 26.3.1", "known_error": "In our tests on 28 metals, its plasma frequencies missed the measured ones by 13% in the median and were mostly too high, most of all in the magnets Fe and FeSn, at 1.7 and 2.6 times the measured."}, "notes": ["BoltzTraP2 interpolated the bands from 1662 irreducible k-points. The sums over the Fermi surface are at 300 K, without spin–orbit coupling. The plasma frequency is Drude's, unscreened. All electrons are taken to have one mean free path λ, which isn't calculated. Correlations that make electrons heavier are left out.", "These are the figures of the magnetic order that is given, and can change much with that order.", "The remaining notes are on the crystal's structure and ground state.", "The magnetic orders were compared without spin–orbit coupling, which is strong on Ta, and can change which is lowest.", "r²SCAN+rVV10 can give a metal moments that are too large, or that the real one lacks, and can choose the wrong order."], "caution": "The crystal's structure or ground state is in some doubt; see the notes after the results.", "values": {"plasma_frequency_eV": 1.4, "rms_fermi_velocity_1e5_m_per_s": 2.57, "resistivity_times_mean_free_path_1e-16_ohm_m2": 70.7, "lowest_plasma_frequency_eV": 0.26, "highest_plasma_frequency_eV": 1.71, "resistivity_times_mean_free_path_along_best_axis_1e-16_ohm_m2": 46.8, "resistivity_times_mean_free_path_along_worst_axis_1e-16_ohm_m2": null, "spin_polarisation_of_current_percent": 79}, "structure": {"cell": {"a": 27.616, "b": 3.299, "c": 6.42, "beta": 99.01}, "sites": [["Ta", "2a", 0, 0, 0], ["Ta", "2a", 0.1933, 0, 0.3878], ["Ta", "2a", 0.3977, 0, 0.7957], ["Ta", "2a", 0.7961, 0, 0.5935], ["Mo", "2a", 0.5965, 0, 0.1933], ["S", "2a", 0.048, 0, 0.3491], ["S", "2a", 0.082, 0, 0.9111], ["S", "2a", 0.2448, 0, 0.743], ["S", "2a", 0.2786, 0, 0.3055], ["S", "2a", 0.4475, 0, 0.1471], ["S", "2a", 0.4813, 0, 0.7099], ["S", "2a", 0.6445, 0, 0.5436], ["S", "2a", 0.6786, 0, 0.1038], ["S", "2a", 0.8463, 0, 0.9469], ["S", "2a", 0.8802, 0, 0.5065]], "relaxed_in": "r²SCAN+rVV10", "starting_structure": "a calculated one from the Materials Project"}, "ground_state": {"method": "r²SCAN+rVV10", "program": "dft", "energy_above_hull_meV_per_atom": 0, "magnetic_order": "ferromagnetic", "kind_of_order_is_decided_in_this_method": false}, "notes_on_the_results": {"notes": ["The plasma frequency is 1.71 eV along b, 1.70 at 17° from the normal to the bc plane and 0.26 at 17° from c, with a root mean square of 1.40.", "The resistivity times λ is 46.8 × 10⁻¹⁶ Ω m² along b, 48.9 at 17° from the normal to the bc plane and 1600 at 17° from c, with a harmonic mean of 70.7. A product of over 999 isn't given as a value, since it is only rough, and the k-mesh's noise can make it far too low.", "The mean plasma frequency is 1.33 eV for the majority spin and 0.45 eV for the minority spin, which add in squares. In these sums the two spins have 0.16 and 0.06 states per eV and atom, with root-mean-square velocities of 2.82 and 1.66 × 10⁵ m/s. With one relaxation time, the current's spin polarisation is 79%, in favour of the majority spin.", "The remaining notes are on the crystal's structure and ground state.", "The magnetic order is undecided, since the lowest states are too close to rank with confidence."]}, "run_times": {"this_property": ["r²SCAN+rVV10 single point with band energies, 9 runs (15 atoms, 360 k-points, spin-polarised): from 50 s (bands at 95 k-points) to 1.7 min (bands at 554 k-points) on 16 vCPUs (AMD EPYC), summing to 13 min.", "BoltzTraP2, band interpolation and Boltzmann transport, 4 runs (15 atoms, 9 bands): from 3 s (95 irreducible k-points) to 18 s (1,662 irreducible k-points) on 4 vCPUs (AMD EPYC), summing to 30 s.", "Together these used 3.6 vCPU-hours."]}}